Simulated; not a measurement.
{"material": "amorphous Si₅₂Al₃₀B₁₀Ba₈ oxide", "nominal_atomic_percent": {"Al": 11.03, "B": 3.68, "Ba": 2.94, "O": 63.24, "Si": 19.12}, "how_its_cells_were_made": "The learned potential PET-MAD-S 1.6 cooled 6 melts of about 100 atoms (starting temperature 4200 to 4500 K) at 120 K/ps, with its pressure corrected to DFT's, to 45% of their starting temperature, and then to 300 K in a few ps. VASP, in r²SCAN+rVV10 without spin, then relaxed each glass's atoms and volume at 0 K. Springs kept the hot anions from pairing. So fast a quench leaves more disorder than a real glass has, and the composition may really crystallise or unmix.", "cell": "Number 2 of 6. One cell's values scatter about the glass's.", "atoms_in_the_cell": {"Al": 10, "B": 4, "Ba": 3, "O": 62, "Si": 19}, "structure": {"method": "A learned potential's quench, last relaxed in r²SCAN+rVV10 by our DFT code.", "cubic_cell_side_angstrom": 10.951, "positions_angstrom": {"Al": [[7.95, 5.55, 8.83], [5.14, 1.03, 8.16], [0.86, 7.37, 6.01], [7.19, 1.6, 3.51], [0.93, 8.06, 9.25], [9.3, 7.05, 0.15], [1.42, 8.04, 3.01], [6.41, 4.69, 2.02], [4.57, 0.33, 5.2], [10.28, 9.77, 7.12]], "B": [[3.77, 4.59, 1.26], [6.2, 6.55, 10.71], [3.9, 9.89, 1.06], [1.73, 5.3, 2.52]], "Ba": [[0.49, 1.17, 9.44], [9.8, 4.79, 3.58], [6.77, 9.54, 10.91]], "O": [[10.07, 0.08, 0.9], [6.48, 5.42, 7.95], [5.21, 7.11, 9.94], [2.34, 7.11, 9.74], [3.6, 0.27, 8.56], [9.52, 5.45, 0.88], [2.56, 4.39, 6.39], [4.09, 9.71, 10.67], [1.63, 9.72, 9.49], [5.97, 6.08, 0.95], [7.87, 1.03, 1.97], [8.98, 8.55, 1.08], [6.59, 0.12, 8.77], [0.43, 8.33, 7.46], [4.94, 2.48, 9.13], [10.44, 7.58, 9.99], [0.32, 8.29, 4.51], [2.5, 3.66, 9.02], [8.68, 7.59, 3.91], [0.98, 2.09, 4.75], [8.4, 1.12, 10.22], [1.81, 1.95, 2.24], [9.21, 6.0, 7.76], [4.87, 9.4, 1.9], [4.12, 4.18, 0.01], [3.87, 8.63, 8.37], [7.43, 3.8, 0.93], [4.61, 4.32, 2.32], [4.8, 9.66, 4.66], [3.13, 8.11, 3.23], [10.89, 5.89, 5.81], [5.9, 7.67, 3.52], [3.85, 5.99, 7.98], [1.69, 2.08, 7.23], [9.74, 2.74, 0.75], [7.58, 6.74, 10.21], [7.17, 6.39, 5.6], [0.61, 8.98, 1.8], [3.55, 2.77, 4.06], [2.88, 10.69, 1.48], [0.39, 0.08, 6.57], [7.39, 5.58, 3.16], [8.7, 4.19, 9.63], [0.33, 4.27, 7.87], [8.23, 1.9, 7.58], [9.6, 9.92, 3.25], [2.77, 1.86, 10.73], [9.3, 10.55, 8.39], [2.58, 5.2, 1.47], [2.54, 6.96, 5.88], [0.96, 6.38, 2.74], [5.39, 1.07, 6.49], [6.83, 3.71, 6.04], [5.48, 1.14, 3.82], [1.46, 4.23, 3.37], [4.84, 5.42, 5.71], [4.43, 1.87, 1.69], [9.22, 9.28, 5.85], [2.82, 0.39, 5.4], [9.4, 3.79, 6.16], [8.26, 1.84, 4.85], [6.42, 3.18, 3.17]], "Si": [[8.12, 2.74, 6.18], [3.44, 5.77, 6.44], [1.8, 3.65, 7.58], [8.95, 1.3, 0.81], [6.32, 5.22, 6.37], [4.62, 8.69, 3.43], [8.1, 0.68, 8.64], [8.83, 4.09, 0.26], [10.09, 9.59, 1.72], [1.98, 2.73, 3.66], [3.69, 3.03, 9.92], [2.97, 1.34, 1.31], [10.16, 5.02, 6.96], [3.24, 9.85, 9.22], [1.5, 1.05, 5.95], [7.19, 6.88, 4.06], [3.81, 7.15, 9.07], [9.65, 8.8, 4.42], [4.87, 2.61, 3.1]]}}, "density": {"method": "The volume that VASP's r²SCAN+rVV10 gave after the learned potential's quench.", "known_error": "It was 4% from the measured density (root mean square) in 45 oxide glasses and dense films.", "g_per_cm3": 2.85}, "thermal_conductivity": {"method": "Calculated by the harmonic theory of Allen and Feldman, in r²SCAN+rVV10 without spin, by our plane-wave PAW DFT code. That relaxed the cell's atoms again at its volume, to 0.003 eV/Å, and found its force constants by perturbation theory, at 500 eV and Γ. They were interpolated to 4×4×4 wavevectors, with the long-ranged forces of the Born charges. A mode's diffusivity sums its couplings to the others by the heat flux, and we gave that sum's delta function a Gaussian's standard deviation of 1.5 meV, which is four spacings of the lower half of the modes. The modes have Bose–Einstein statistics, and the structure is frozen at every temperature. Anharmonicity, the long free paths of sound waves, any electrons' heat and a film's interfaces are left out.", "known_error": "It usually reads low, and it failed its check on films. For about 55 bulk oxide glasses at room temperature, it gave a median 0.8 of the measured value, and 0.65 to 1.1 for eight in ten. About a quarter of those were measured as diffusivities, which we multiplied by our own heat capacities. For 19 oxide and nitride films the median was 0.8 too, but that range was 0.5 to 1.6, and it predicted the changes between one laboratory's films no better than assuming none. In–Zn and In–Ga–Zn oxides read 0.45 to 0.75, and no oxide of Hf or Zr could be checked. Other temperatures are nearly unchecked, and the cold values can be much lower still, as Si₃N₄'s was at 100 K.", "at_300_k_w_per_m_k": 0.917, "along_x_y_and_z_at_300_k_w_per_m_k": [0.945, 0.839, 0.969], "by_temperature_w_per_m_k": {"100 K": 0.441, "150 K": 0.624, "200 K": 0.754, "250 K": 0.847, "300 K": 0.917, "400 K": 1.01, "500 K": 1.07, "600 K": 1.11}}, "dielectric_response": {"method": "Perturbation theory in r²SCAN+rVV10 by our DFT code, on a shifted 2×2×2 mesh, with the ions' part from the harmonic modes at Γ. One soft mode can dominate that part in a cell.", "known_error": "These weren't themselves checked against measurements. In 356 oxide cells both constants were a median 2% above those of a method in VASP, whose static constant erred by about 25% against measured oxides. That one was 1.6 to 1.8 times too high for five of nine films with much La or Zr, and only 0.4 to 0.6 of the four highest measured constants, those of Nb₂O₅, SrTa₂O₆, LaLuO₃ and a bismuth borate.", "electronic_dielectric_constant": 2.45, "static_dielectric_constant": 5.82, "mean_born_charges_e": {"Al": 2.7, "B": 2.19, "Ba": 2.63, "O": -1.68, "Si": 3.18}}, "run_times": ["r²SCAN+rVV10 relaxation, perturbation theory with a field and Allen–Feldman sums in our DFT code (98 atoms): 410 s on 16 vCPUs (AMD EPYC)."]}